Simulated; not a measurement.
{"formula": "ZnInAlO4", "space_group": "Cmcm", "property": "point defect", "of": {"defect": "Si on Al's site"}, "method": {"name": "r²SCAN supercell at one k-point, searched from several starting structures in PBEsol, relaxed in VASP, given its energies by single points in our DFT code, corrected for its size, and set against HSE06's band edges", "program": "VASP 6.6.1 for the supercells' structures, with our DFT code for their energies, our DFT code for the band edges and the permittivity, and pydefect 0.10.1 for the correction", "known_error": "Twenty donors' levels were 0.15 eV from measured ones on average, but the seven deeper than 0.1 eV were 0.4 off and the worst 1.4; formation energies were 0.5 eV off for Schottky and Frenkel pairs, nearly all in halides, and a like calculation of neutral oxygen vacancies was 0.8 eV off. All those tests but the oxygen vacancies' had VASP's energies for the supercells, and not our DFT code's. The cells weren't relaxed again in our DFT code, which would usually change the energies only slightly."}, "notes": ["Charges from +1 to −1 were calculated, in a supercell of 84 atoms whose images lie 9.7 Å apart. There, at one mean-value k-point, away from Γ, VASP relaxed eleven defect structures with PBEsol, and then, with r²SCAN, the best at each charge that the defect held. A relaxation stops, often at its first step in the second functional, once it is predicted to gain under 4 meV more in the first or 8 meV in the second, and that gain is counted. One that runs out of steps may have up to 50 meV left. The size correction (after Kumagai and Oba) uses a static permittivity of 8.0 to 18.5 by axis.", "The remaining notes are on the crystal's structure and ground state.", "The gap of an oxide of Zn, Cd, In or tetravalent Sn in r²SCAN is often half the real one."], "caution": "Some of these results are doubtful; see the notes after them.", "structure": {"cell": {"a": 5.771, "b": 8.797, "c": 6.348}, "sites": [["Zn", "4c", 0, 0.3353, 0.25], ["In", "4a", 0, 0, 0], ["Al", "4c", 0, 0.6494, 0.25], ["O", "8f", 0, 0.2409, 0.5213], ["O", "8g", 0.2355, 0.5143, 0.25]], "relaxed_in": "r²SCAN", "starting_structure": "a calculated one from the Alexandria database"}, "values": {"host_band_gap_eV": 3.33, "stable_charges": [1, 0], "transition_levels": [{"charges": "+1/0", "above_valence_band_eV": 3.3, "below_conduction_band_eV": 0.03, "kind": "shallow donor"}], "formation_energy_with_fermi_level_at_valence_band_top_eV": {"+1": -2.99, "0": 0.31}, "formation_energy_with_fermi_level_in_mid_gap_eV": -1.32, "growth_for_these_energies": {"favours_the_defect": "most", "chemical_potentials_from_elements_at_0_K_eV": {"Si": -3.16, "Al": -3.9}, "in_equilibrium_with": ["the phases into which the crystal would decompose, in its place", "solid In₂O₃ from the Materials Project", "solid ZnO from the Materials Project", "solid ZnAl₂O₄ from the Materials Project", "solid InO from Alexandria", "solid Zn₂SiO₄ from the Materials Project"]}}, "ground_state": {"method": "r²SCAN", "program": "our DFT code", "energy_above_hull_meV_per_atom": 92, "magnetic_order": "none"}, "notes_on_the_results": {"notes": ["Aligned by the mean electrostatic potential, HSE06's valence-band top lies 0.87 eV below r²SCAN's, and its conduction-band bottom 0.22 eV above r²SCAN's, whose gap is 2.24 eV with the supercell's settings. Unless it is said below, a deep level stays put while those edges move, so its depth changes by that edge's shift.", "The formation energies and levels are from single points in our DFT code with r²SCAN, at the same k-point, on the structures that VASP relaxed: the perfect cell's and the defect's at charges of +1 and −1. The elements' energies are our DFT code's too, as the chemical potentials are. The structures, the spins, the orbitals that decide which states count and the band masses are VASP's. So are r²SCAN's own gap and band edges above.", "The level (+1/0) is shallow: no deeper state of its electron was found by a search that began in PBEsol, and a hydrogen-like model with a calculated band mass of 0.29 free-electron masses binds it by roughly 0.034 eV.", "At a charge of +1, it has 4 O at 1.63 to 1.68 Å, where Al had 4 O at 1.74 to 1.81 Å.", "These energies put the crystal 92 meV per atom above its competing phases of other formulas, so it is taken as level with them, which narrows the chemical potentials' range or fixes them.", "At a charge of −1 the extra electrons spread widely from each of the search's usual starting structures that settled in PBEsol, whose conduction band lies too low. So four distorted starting structures were relaxed again at a k-point where that band lies 0.95 eV higher. The lowest structure that kept those electrons localised was relaxed in r²SCAN at the usual k-point, and kept them there too.", "With the Fermi level at the valence-band top, the formation energy is 6.64 eV at a charge of −1. By these runs that charge is never stable, and in a larger cell the defect may not keep it.", "O₂ is taken as no richer than at 1000 K and 1 bar, and all else is at 0 K. With the Fermi level less than 2.99 eV above the valence-band top its energy is below zero, so it would form until it had pushed the Fermi level back. No growth is in equilibrium with so unstable a crystal. Its own atoms' chemical potentials are on average 0.09 eV higher than those that are used, and one element's may be many times that, which would shift the formation energies, but not the levels.", "Only the nearest neighbours are listed, so longer bonds may be left out. HSE06 often makes so wide a gap too narrow, by a few tenths of an eV or, in the widest, by over 2 eV, so levels may lie further from one edge or both than is given, and one just inside the true gap may be missed. The edges' error also passes into the formation energies of charged states, and of those with a shallow or localised carrier."]}, "run_times": {"this_property": ["Our DFT code, r²SCAN single point, 4 runs: from 17 s (14 atoms, 60 k-points) to 51 s (84 atoms, 1 k-point, charged cell) on 4 vCPUs (Intel Xeon), summing to 2.4 min.", "Our DFT code, HSE06 single point (14 atoms, 64 k-points): 25 s on 16 vCPUs (AMD EPYC).", "Our DFT code, r²SCAN single point with band energies (14 atoms, 180 k-points, bands at 4 k-points): 10 s on 4 vCPUs (Intel Xeon 6975P-C).", "Our DFT code, r²SCAN DFPT Γ-point phonons, permittivity and Born charges with their ground state (14 atoms, 90 k-points, further k-points of its own for the field's response): 3.3 min on 4 vCPUs (Intel Xeon Platinum 8375C).", "pydefect, finite-size charge corrections, 13 runs: 2 to 3 s each on 4 vCPUs (AMD EPYC), summing to 27 s.", "Its runs, timed or not, include those on the perfect crystal, and any on an element, but not those behind its hull of competing phases."]}}